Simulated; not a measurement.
{"property": "formation energy and charge levels of a defect in a 2D semiconductor or insulator", "host": "monolayer MoSe₂ (2H)", "formula": "MoSe2", "defect": "the atoms of CH₃ on a site of Se", "symbol": "CH₃_Se", "series": ["Groups on a site of Se, in monolayer MoSe₂, with what is put in changing", "Monolayers with CH₃ on the site of an anion, with the host changing"], "method": "Plane-wave PAW DFT in our DFT code, on a free-standing monolayer that repeats only in its plane, with no symmetry and no vibrations. r²SCAN+rVV10 made 97 rough relaxations in a cell of 48 sites at one k-point, from different sites, remade bonds, random moves and net spins, and from the lowest neutral shapes among 120 relaxations in the learned potential PET-MAD and in another. r²SCAN+rVV10 relaxed the lowest few at each charge in the main cell of 108 sites at Γ, and HSE06, which has no dispersion here, relaxed the lowest few of those, and each charge's shape at the next. r²SCAN+rVV10 also tried HSE06's lowest. rev-vdW-DF2 relaxed only r²SCAN+rVV10's lowest, or failing that HSE06's. Each of these three functionals has its own lattice, which is held. Forces were brought under 0.025 eV/Å. The charges from −2 to +2 were tried. The screened hybrid is a single point on HSE06's structure. It is r²SCAN with a share of exact exchange that follows the sheet's calculated screening, from 6% at short range to 100% at long range. Spin–orbit coupling is only in the values that name it, which are single points with any moment along the normal. Each listed charge's lowest state in the main cell was tested by our DFT code's search for lower electronic states. A charged cell is corrected to a lone defect by our own form of the dielectric-slab correction (after Komsa and others, Phys. Rev. X 4, 031044), with r²SCAN+rVV10's static polarisabilities and the far atoms' potentials.", "lab_check_and_known_error": "This kind missed its lab check for levels, sites and ionisation energies, and passed it for the type of doping. The levels were measured by tunnelling in Mo and W dichalcogenides on substrates, while these sheets are free, and are themselves uncertain by 0.1 to 0.35 eV. With spin–orbit shifts added, HSE06's one-electron levels missed 21 measured depths by 0.30 eV on average (14% of the gap, against a mark of 10%), mostly by being shallower, and ordered 87% of clearly different pairs rightly. Its charge transition levels missed 12 by 0.29 eV (15%), the screened hybrid's by 0.27 (14%), and both ordered only 55% rightly. HSE06 had the measured type of doping in 24 of 26 cases, and the site, shape or spin in 10 of 14, some of them measured on thicker crystals, and two hosts' ionisation energies missed by 3% on average. Before doubtful measurements were set aside those were 25 of 29, 10 of 15 and, for three hosts, 6%. No formation energy was checked against a measurement. In r²SCAN+rVV10, and mostly in Mo and W dichalcogenides, a cell about twice as large moved formation energies and levels by 0.02 eV on average (under 1% of the mean energy or gap), though a shallow carrier's can move by 0.2. In that functional VASP repeated 49 formation energies to 0.02 eV on average (0.7% of their mean size), and 99 levels to under 0.01 eV (0.3% of the gap). In 59 cases from across this kind, a search with three times the starts found an HSE06 state that was over 0.1 eV lower (4% of a typical gap) at 10 of 195 charges, by up to 0.85 eV, though at none in a Mo or W dichalcogenide.", "definitions": "A defect counts as named while its guests stay near their sites and no other atom leaves its own by most of a bond. Other defects of the same atoms, such as swaps, weren't searched in full. Charge transition levels are thermodynamic, between the lowest shapes and spins found at each charge, and include the weakly screened energy of charging a sheet in vacuum. Of the band gaps, only the screened hybrid's and G₀W₀'s have that energy too, so a level just beyond another method's edge (a negative depth) can be inside a free sheet's gap. The screened hybrid's depths can be a few tenths of an eV too large, as its gap is mostly wider than G₀W₀'s and lacks spin–orbit coupling. A substrate or a dielectric would narrow the gap, and make donors and acceptors shallower. A carrier spreads over the cell if its mean weight on the outer half of the atoms is over 60% of that on all. A charge that is only such a carrier isn't counted, and a method that doesn't hold a charge has no value for its levels. A defect that is positive at mid-gap acts as a donor, and one that is negative as an acceptor, while a neutral one may still be a deep trap. There two charges are given where a level lies within 0.1 eV, and a neutral defect's spread carrier counts as given up. The screening length is 2π times the in-plane polarisability. One-electron levels are Kohn–Sham eigenvalues above that method's valence band, aligned by the far atoms with no charge correction. They're among the ten bands on either side of the last filled one, less those that spread over the cell. Without spin or spin–orbit coupling each holds two electrons. HSE06's solid reservoirs have r²SCAN+rVV10's cells, which are scaled to its own minimum unless they hold layers, chains or molecules. In a limit that is rich in one of the host's elements, the monolayer sets the other's, and no further compound is considered. A method in which the monolayer is unstable against its elements has no such limits. Heights count from the bent sheet, and nearest atoms are in Å from the defect's middle, with z along the normal. Moments are Hirshfeld's. A small v is a vacancy.", "notes": ["In HSE06 and r²SCAN+rVV10 neutral CH₃_Se is metastable, since the same atoms are lower as another defect, which is described at the end. No barrier between them was calculated, and no other neutral value is of that form.", "CH₃_Se(-1) has another spin within 0.05 eV in HSE06, so its spin is undecided.", "At the charge +2, r²SCAN+rVV10 didn't hold a further hole at the defect.", "In HSE06 the level to the charge -2 lies well inside the conduction band, and isn't listed."], "host_values": {"lattice_constants_Å": {"HSE06": [3.281], "r²SCAN+rVV10": [3.304], "rev-vdW-DF2": [3.304]}, "bonds_in_HSE06_Å": {"Mo–Se": [2.51]}, "band_gap_eV": {"HSE06": 1.98, "screened hybrid": 2.44, "r²SCAN+rVV10": 1.57, "rev-vdW-DF2": 1.49, "r²SCAN+rVV10 with spin–orbit coupling": 1.46, "G₀W₀ from r²SCAN, on HSE06's structure": 2.18}, "valence_band_from_the_vacuum_eV": {"HSE06": -5.72, "screened hybrid": -5.99, "r²SCAN+rVV10": -5.58, "rev-vdW-DF2": -5.53, "r²SCAN+rVV10 with spin–orbit coupling": -5.48}, "static_screening_length_in_r²SCAN+rVV10_Å": 49.5, "carriers_trapped_by_the_perfect_sheet": {"about": "In the same cells and methods, the sheet with no defect was searched for a pair of holes or of electrons that traps itself, from joined atoms and broken bonds, and in HSE06 for a single carrier, from a few distortions. A positive depth means that they are lower trapped than in the band, and a negative one that the state is metastable. No barrier to trapping was calculated, and none of this was checked against a measurement.", "states": [{"carriers": "an electron", "structure_in_HSE06": "No bond is made or broken. The largest moment is 0.53 μB, on Mo.", "transition": "(0/-1)", "below_the_conduction_band_eV": {"HSE06": -0.29, "screened hybrid": -0.07}}]}, "formation_energy_eV_per_formula_unit": {"HSE06": -2.31, "r²SCAN+rVV10": -2.05, "rev-vdW-DF2": -1.85}}, "formation_energy_when_neutral_eV": {"caution": "Some of these results are doubtful; see the notes after them.", "from graphite, H₂ gas and solid Se (P3_121)": {"HSE06": 2.87, "r²SCAN+rVV10": 2.79, "rev-vdW-DF2": 2.89}, "on the two limits": "They are lower bounds, since a guest's own compounds with the host's elements may form first, which can raise them by several eV.", "Mo-rich, with C from graphite and H from H₂ gas": {"HSE06": 1.72, "r²SCAN+rVV10": 1.76, "rev-vdW-DF2": 1.96}, "Se-rich, with C from graphite and H from H₂ gas": {"HSE06": 2.87, "r²SCAN+rVV10": 2.79, "rev-vdW-DF2": 2.89}, "notes_on_the_results": {"caution": ["At the charge 0 the same atoms were 0.3 eV lower as another defect, in HSE06, which isn't counted."]}}, "charge_with_the_Fermi_level_at_mid_gap": {"HSE06": "+1 or 0", "screened hybrid": "+1 or 0", "r²SCAN+rVV10": "+1 or 0", "rev-vdW-DF2": "+1 or 0"}, "charges_stable_within_the_gap": {"HSE06": [1, 0, -1], "screened hybrid": [1, 0, -1]}, "charge_transition_levels": [{"transition": "(+1/0)", "caution": "Some of these results are doubtful; see the notes after them.", "from_the_vacuum_eV": {"HSE06": -4.73, "screened hybrid": -4.74, "r²SCAN+rVV10": -4.75, "rev-vdW-DF2": -4.69, "r²SCAN+rVV10 with spin–orbit coupling": -4.75}, "above_the_valence_band_eV": {"HSE06": 1.0, "screened hybrid": 1.25, "r²SCAN+rVV10": 0.83, "rev-vdW-DF2": 0.85, "r²SCAN+rVV10 with spin–orbit coupling": 0.73}, "below_the_conduction_band_eV": {"HSE06": 0.98, "screened hybrid": 1.19, "r²SCAN+rVV10": 0.74, "rev-vdW-DF2": 0.65, "r²SCAN+rVV10 with spin–orbit coupling": 0.73}, "notes_on_the_results": {"caution": ["At the charge 0 the same atoms were 0.3 eV lower as another defect, in HSE06, which isn't counted."]}}, {"transition": "(0/-1)", "caution": "Some of these results are doubtful; see the notes after them.", "from_the_vacuum_eV": {"HSE06": -3.92, "screened hybrid": -3.93, "r²SCAN+rVV10": -3.94, "rev-vdW-DF2": -3.88, "r²SCAN+rVV10 with spin–orbit coupling": -3.94}, "above_the_valence_band_eV": {"HSE06": 1.8, "screened hybrid": 2.06, "r²SCAN+rVV10": 1.64, "rev-vdW-DF2": 1.65, "r²SCAN+rVV10 with spin–orbit coupling": 1.54}, "below_the_conduction_band_eV": {"HSE06": 0.18, "screened hybrid": 0.38, "r²SCAN+rVV10": -0.07, "rev-vdW-DF2": -0.16, "r²SCAN+rVV10 with spin–orbit coupling": -0.08}, "notes_on_the_results": {"caution": ["At the charge 0 the same atoms were 0.3 eV lower as another defect, in HSE06, which isn't counted."]}}], "agreement_of_the_methods": "HSE06, r²SCAN+rVV10 and rev-vdW-DF2 agree on the sign of the formation energy from the elements, and span 0.10 eV, or 3% of the largest. HSE06, screened hybrid, r²SCAN+rVV10 and rev-vdW-DF2 agree on its charge at mid-gap, though a level lies close to there. From the vacuum, the 4 functionals' (+1/0) levels span 0.06 eV, or 3% of HSE06's gap. From the vacuum, the 4 functionals' (0/-1) levels span 0.06 eV, or 3% of HSE06's gap.", "states": [{"charge": 1, "method": "HSE06", "net_spin_μB": 0, "structure": "One C lies 0.24 Å inwards and 0.11 Å sideways from a site of Se, with 3 H at 1.09 and 1.14 (×2) Å and 3 Mo at 2.23 and 2.36 (×2) Å. One H lies 0.66 Å outwards and 0.73 Å sideways from a site of Se, with 1 C at 1.09 Å. One H lies 0.10 Å outwards and 1.03 Å sideways from a site of Se, with 1 C at 1.14 Å and 1 Mo at 1.92 Å. One H lies 0.10 Å outwards and 1.03 Å sideways from a site of Se, with 1 C at 1.14 Å and 1 Mo at 1.92 Å.", "Bader_charges_e": ["C -0.65", "H +0.12", "H +0.02", "H +0.02"], "one_electron_levels_in_the_gap_eV": {"HSE06": ["1.95: empty, 62% on Mo, 32% on Se"], "r²SCAN+rVV10 with spin–orbit coupling": ["1.37 (×2): empty"]}, "charge_correction_eV": 0.74, "nearest_atoms": ["C 0.15 0.09 1.42", "H 0.69 0.40 2.33", "H -0.85 0.51 1.77", "H 0.01 -0.99 1.77", "Mo 0.07 -1.82 0.04", "Mo -1.54 0.98 0.04", "Mo 1.65 0.95 0.01", "Se -1.59 -2.82 1.67", "Se -3.24 0.03 1.67", "Se -1.58 2.90 1.67", "Se 1.72 -2.82 1.67", "Se 3.33 0.03 1.66", "Se 1.69 2.86 1.66", "Se 0.05 0.03 -1.66", "Mo -3.21 -1.86 0.02", "Mo 0.05 3.82 0.01", "Mo 3.33 -1.86 0.01"], "next_states_found": [{"higher_by_eV": {"HSE06": 0.02}, "net_spin_μB": 0, "structure": "One C lies 0.25 Å inwards from a site of Se, with 3 H at 1.12 Å and 3 Mo at 2.30 Å. One H lies 0.29 Å outwards and 0.97 Å sideways from a site of Se, with 1 C at 1.11 Å and 1 Mo at 2.11 Å. One H lies 0.27 Å outwards and 0.98 Å sideways from a site of Se, with 1 C at 1.12 Å and 1 Mo at 2.09 Å. One H lies 0.27 Å outwards and 0.98 Å sideways from a site of Se, with 1 C at 1.12 Å and 1 Mo at 2.09 Å."}]}, {"charge": 0, "method": "HSE06", "net_spin_μB": 1, "structure": "One C lies 0.35 Å sideways from a site of Se, with 3 H at 1.09 (×2) and 1.14 Å and 2 Mo at 2.25 and 2.47 Å. From it, that site's other neighbours are 1 Mo at 2.93 Å. One H lies 0.88 Å outwards and 1.02 Å sideways from a site of Se, with 1 C at 1.09 Å. One H lies 0.41 Å outwards and 0.83 Å sideways from a site of Se, with 1 C at 1.09 Å. One H lies 0.94 Å sideways from a site of Se, with 1 C at 1.14 Å and 1 Mo at 1.97 Å.", "largest_moments_μB": ["Mo 0.87", "Mo -0.05"], "Bader_charges_e": ["C -0.48", "H +0.03", "H +0.04", "H -0.05"], "one_electron_levels_in_the_gap_eV": {"HSE06": ["0.32: up, filled, 63% on Mo, 28% on Se, 7% on H", "1.93: down, empty, 67% on Mo, 27% on Se"], "r²SCAN+rVV10 with spin–orbit coupling": ["0.46: filled", "1.42: empty"]}, "nearest_atoms": ["C 0.21 0.08 1.70", "H 0.82 -0.23 2.55", "H -0.44 0.88 2.06", "H -0.59 -0.72 1.69", "Mo -0.13 -1.74 0.07", "Mo 1.47 0.99 0.07", "Se -1.81 -2.75 1.68", "Se -1.81 2.94 1.61", "Se 3.18 0.09 1.67", "Mo -1.85 1.09 -0.12", "Se 1.52 -2.75 1.68", "Se 1.48 2.92 1.67", "Se -3.40 0.13 1.61", "Se -0.16 0.10 -1.62", "Mo -3.41 -1.79 0.00", "Mo -0.15 3.88 0.01", "Mo 3.15 -1.80 0.03"]}, {"charge": -1, "method": "HSE06", "net_spin_μB": 2, "structure": "One C lies 0.29 Å outwards and 0.43 Å sideways from a site of Se, with 3 H at 1.09 Å and 1 Mo at 2.31 Å. From it, that site's other neighbours are 2 Mo at 3.00 Å. One H lies 0.91 Å outwards and 1.08 Å sideways from a site of Se, with 1 C at 1.09 Å. One H lies 0.91 Å outwards and 1.08 Å sideways from a site of Se, with 1 C at 1.09 Å. One H lies 0.16 Å outwards and 0.65 Å sideways from a site of Se, with 1 C at 1.09 Å.", "largest_moments_μB": ["Mo 0.92", "Mo 0.92", "Mo 0.15", "Mo -0.14", "Mo -0.08", "Mo -0.07", "C 0.06"], "Bader_charges_e": ["C -0.37", "H -0.01", "H -0.01", "H -0.05"], "one_electron_levels_in_the_gap_eV": {"HSE06": ["0.49: up, filled, 66% on Mo, 28% on Se, 5% on H", "0.61: up, filled, 62% on Mo, 26% on Se, 8% on H"], "r²SCAN+rVV10 with spin–orbit coupling": ["0.65: filled", "0.74: filled"]}, "charge_correction_eV": 0.72, "nearest_atoms": ["C -0.15 0.09 1.95", "H 0.12 0.94 2.57", "H -0.76 -0.57 2.57", "H 0.79 -0.46 1.80", "Mo -1.39 0.80 0.13", "Se -3.10 -0.14 1.69", "Se -1.43 2.75 1.69", "Mo 0.23 -2.09 -0.09", "Mo 1.93 0.84 -0.09", "Se 1.88 2.68 1.63", "Se -1.39 -2.97 1.63", "Se 1.86 -2.96 1.62", "Se 3.49 -0.13 1.62", "Se 0.22 -0.12 -1.60", "Mo 3.51 -2.03 -0.02", "Mo 0.22 3.66 0.03", "Mo -3.06 -2.02 0.03"], "next_states_found": [{"higher_by_eV": {"HSE06": 0.04}, "net_spin_μB": 0, "structure": "One C lies 0.31 Å outwards and 0.45 Å sideways from a site of Se, with 3 H at 1.09 Å and 1 Mo at 2.32 Å. From it, that site's other neighbours are 2 Mo at 3.03 Å. One H lies 0.93 Å outwards and 1.09 Å sideways from a site of Se, with 1 C at 1.09 Å. One H lies 0.94 Å outwards and 1.09 Å sideways from a site of Se, with 1 C at 1.09 Å. One H lies 0.18 Å outwards and 0.64 Å sideways from a site of Se, with 1 C at 1.09 Å. Its moments are opposed (a broken-symmetry state), so this isn't a true gap between multiplets."}, {"higher_by_eV": {"HSE06": 0.15}, "net_spin_μB": 0, "structure": "One C lies 0.15 Å outwards and 0.46 Å sideways from a site of Se, with 3 H at 1.09 (×2) and 1.13 Å and 2 Mo at 2.27 and 2.46 Å. From it, that site's other neighbours are 1 Mo at 3.11 Å. One H lies 0.52 Å outwards and 0.79 Å sideways from a site of Se, with 1 C at 1.09 Å. One H lies 0.97 Å outwards and 1.16 Å sideways from a site of Se, with 1 C at 1.09 Å. One H lies 0.15 Å outwards and 0.90 Å sideways from a site of Se, with 1 C at 1.13 Å and 1 Mo at 2.00 Å."}]}], "lowest_neutral_shapes_of_the_search": [{"method": "r²SCAN+rVV10, roughly, in the small cell", "above_the_lowest_eV": 0.0, "net_spin_μB": 1, "structure": "One C lies 0.35 Å sideways from a site of Se, with 3 H at 1.09 (×2) and 1.13 Å and 2 Mo at 2.27 and 2.49 Å. From it, that site's other neighbours are 1 Mo at 2.95 Å. One H lies 0.88 Å outwards and 1.02 Å sideways from a site of Se, with 1 C at 1.09 Å. One H lies 0.41 Å outwards and 0.84 Å sideways from a site of Se, with 1 C at 1.09 Å. One H lies 0.06 Å outwards and 0.94 Å sideways from a site of Se, with 1 C at 1.13 Å and 1 Mo at 2.00 Å."}, {"method": "r²SCAN+rVV10, roughly, in the small cell", "above_the_lowest_eV": 0.35, "net_spin_μB": 1, "structure": "One C lies 0.42 Å inwards and 0.19 Å sideways from a site of Se, with 2 H at 1.09 and 1.13 Å and 3 Mo at 2.17, 2.19 and 2.46 Å. One H lies 0.57 Å outwards and 0.66 Å sideways from a site of Se, with 1 C at 1.09 Å. One H lies 0.87 Å sideways from a site of Se, with 1 C at 1.13 Å and 1 Mo at 2.00 Å. One H lies in the sheet's middle plane, in a hollow, with 3 Mo at 1.85, 1.87 and 2.12 Å."}, {"method": "r²SCAN+rVV10, roughly, in the small cell", "above_the_lowest_eV": 0.36, "net_spin_μB": 1, "structure": "One C lies 0.31 Å inwards and 0.29 Å sideways from a site of Se, with 2 H at 1.10 Å and 3 Mo at 2.18, 2.21 and 2.66 Å. One H lies 0.63 Å outwards and 0.85 Å sideways from a site of Se, with 1 C at 1.09 Å. One H lies 0.09 Å outwards and 0.74 Å sideways from a site of Se, with 1 C at 1.10 Å and 1 Mo at 2.20 Å. One H lies 0.06 Å from the sheet's middle plane, in a hollow, with 3 Mo at 1.85, 1.94 and 1.97 Å."}, {"method": "r²SCAN+rVV10, roughly, in the small cell", "above_the_lowest_eV": 0.46, "net_spin_μB": 1, "structure": "One C lies 0.44 Å inwards and 0.09 Å sideways from a site of Se, with 2 H at 1.09 and 1.16 Å and 3 Mo at 2.17 (×2) and 2.30 Å. One H lies 0.97 Å sideways from a site of Se, with 1 C at 1.16 Å and 1 Mo at 1.88 Å. One H lies 0.05 Å from the sheet's middle plane, in a hollow, with 3 Mo at 1.85 and 1.96 (×2) Å. One H lies 0.56 Å outwards and 0.54 Å sideways from a site of Se, with 1 C at 1.09 Å."}], "the_same_neutral_atoms_as_another_defect": {"lower_by_eV": {"HSE06": 0.3, "r²SCAN+rVV10": 0.42}, "method": "HSE06", "net_spin_μB": 1, "structure": "One C lies 0.61 Å inwards from a site of Se, with 1 H at 1.09 Å and 3 Mo at 2.10 (×2) and 2.14 Å. One H lies 3.08 Å beyond the sheet's outer plane of atoms, leaning from its nearest atom, with 1 H at 0.75 Å. One H lies 3.43 Å beyond the sheet's outer plane of atoms, leaning from its nearest atom, with 1 H at 0.75 Å. One H lies 0.48 Å outwards from a site of Se, with 1 C at 1.09 Å. No covalent bond's length joins the H₂ to the sheet."}, "run_times": ["r²SCAN+rVV10 single point in our DFT code (48 atoms): 16 s on 4 vCPUs (AMD EPYC).", "r²SCAN+rVV10 rough relaxations of the search, up to eight in turn, in our DFT code, 21 runs (51 atoms): 70 to 2,653 s each on 4 vCPUs (AMD EPYC 9755).", "relaxations with a learned potential, and not DFT (51 atoms): 4 s on one shared H100.", "relaxations with the learned potential PET-MAD, and not DFT (51 atoms): 108 s on 16 vCPUs (Intel Xeon).", "r²SCAN+rVV10 single point in our DFT code, 6 runs (108 to 111 atoms): 47 to 244 s each on 16 vCPUs (AMD EPYC, AMD EPYC 9755, Intel Xeon 6975P-C).", "r²SCAN+rVV10 relaxation in our DFT code, 16 runs (111 atoms): 131 to 1,001 s each on 16 vCPUs (AMD EPYC 9755, Intel Xeon 6975P-C).", "HSE06 single point in our DFT code (108 atoms): 20 s on one H200.", "HSE06 relaxation in our DFT code, 15 runs (111 atoms): 16 to 74 s each on one H100.", "r²SCAN+rVV10 search for a lower electronic state in our DFT code, 8 runs (111 atoms): 553 to 1,124 s each on 16 vCPUs (AMD EPYC 9755, Intel Xeon 6975P-C).", "HSE06 search for a lower electronic state in our DFT code, 7 runs (111 atoms): 63 to 109 s each on one H100.", "screened hybrid single point in our DFT code (108 atoms): 43 s on one H200.", "screened hybrid single point with a search for a lower electronic state in our DFT code, 4 runs (111 atoms): 62 to 197 s each on one H100.", "rev-vdW-DF2 single point in our DFT code (108 atoms): 37 s on 16 vCPUs (AMD EPYC).", "rev-vdW-DF2 relaxation with a search for a lower electronic state in our DFT code, 4 runs (111 atoms): 138 to 640 s each on 16 vCPUs (AMD EPYC 9755, Intel Xeon 6975P-C).", "r²SCAN+rVV10 spin–orbit single point in our DFT code (108 atoms): 20 s on one H200.", "r²SCAN+rVV10 spin–orbit single point with a search for a lower electronic state in our DFT code, 4 runs (111 atoms): 28 to 78 s each on one H100."]}